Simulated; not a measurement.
{"material": "amorphous Ta₄₄Ti₃₉Ge₁₇ oxide", "family": "optical oxide films and glasses", "design": {"base": "Ta", "second": "Ti", "second_percent": 39, "third": "Ge", "third_percent": 17, "fourth": null, "fourth_percent": 0}, "nominal_atomic_percent": {"Ge": 5.28, "O": 68.94, "Ta": 13.66, "Ti": 12.11}, "method": "One cell of this glass, which learned potentials quenched from the melt and DFT then relaxed. One cell's values scatter about the glass's. Springs kept the hot anions from pairing. So fast a quench leaves more disorder than a real glass has, and the composition may really crystallise or unmix. VASP then calculated the cells in r²SCAN+rVV10 at one k-point, without spin. A cell counts as relaxed if no force is over 0.15 eV/Å. A learned potential proposes how the ions follow a strain or a field, and directions in which it slides are pinned. That can leave one cell's modulus a fifth too high. The moduli are Voigt's averages, an upper bound. Neighbours are counted within 1.32 times the cation's usual distance to its three nearest anions, and their means are over the cations. The mean bond length averages each kind of bond's median. The formation energy is from the elements' crystals and molecules, whose runs had their own cutoff and k-meshes, with no correction. The electrons' responses are plain r²SCAN's. The spectrum is of independent electrons on a finer mesh, with the empty bands raised by HSE06's shift. Tauc's line is fitted where α is 30,000 to 200,000 per cm, and no gap is given where it ends well below the cells' lowest transitions. The index is at 633 nm, from ε∞ in a finite field, with that spectrum's dispersion.", "check_against_measurements": {"summary": "Against measurements on dense films and bulk glasses of oxides and oxynitrides, this method's mean error, and its root-mean-square error in a change, were: density 1% low and 5% (45 cases); Young's modulus 18% low and 21% (29 cases); index 1% high and 3% (34 cases); dielectric constant κ 3% low and 37% (76 cases); Tauc gap 13% low and 23% (31 cases, and 1 with no value). Over amorphous materials of all sorts, they were 1% high and 2% for 50 bond lengths, and 1% high and 13% for 53 coordination numbers. No formation energy or thermal conductivity was compared.", "properties": {"density": {"bar": "met", "least_change_taken_as_resolved": "12%"}, "Young's modulus": {"bar": "missed, with an error in a change of 21% (23% among films), against a bar of 11% and 64% for predicting no change", "least_change_taken_as_resolved": "26%"}, "refractive index": {"bar": "missed, with an error in a change of 4.1% among films, against a bar of 3.5% and 19% for predicting no change", "least_change_taken_as_resolved": "7%"}, "dielectric constant κ": {"bar": "missed, with an error in a change of 37% (45% among films), against a bar of 15% and 90% for predicting no change", "least_change_taken_as_resolved": "57%"}, "Tauc gap": {"bar": "missed, with an error in a change of 23%, against a bar of 9% and 39% for predicting no change", "least_change_taken_as_resolved": "26%"}, "mean bond length": {"bar": "missed, with an error in a change of 2.7% among films, against a bar of 2% and 22% for predicting no change", "least_change_taken_as_resolved": "4%"}, "mean coordination number": {"bar": "missed, with an error in a change of 13% (15% among films), against a bar of 10% and 69% for predicting no change", "least_change_taken_as_resolved": "17%"}}}, "atoms_in_the_cell": {"Ge": 6, "O": 71, "Ta": 14, "Ti": 12}, "density_g_per_cm3": 5.672, "youngs_modulus_gpa": 86.464, "mean_coordination": 5.062, "mean_bond_length_angstrom": 1.884, "formation_energy_ev_per_atom": -2.898, "static_dielectric_constant": 18.055, "refractive_index": 2.112, "tauc_gap_ev": 4.498, "bulk_modulus_gpa": 68.552, "shear_modulus_gpa": 33.519, "electronic_dielectric_constant": 4.267, "hse06_gap_between_levels_at_gamma_ev": 4.42, "failures": [], "structure_from_the_learned_potential": {"cubic_cell_side_angstrom": 11.173, "positions_angstrom": {"Ge": [[3.008, 6.659, 2.366], [9.947, 1.878, 5.904], [0.365, 4.471, 8.966], [9.476, 8.257, 1.19], [5.271, 8.203, 10.726], [7.925, 5.453, 7.748]], "O": [[0.334, 2.376, 6.435], [5.191, 8.972, 6.275], [2.919, 9.906, 5.084], [7.785, 10.807, 0.057], [3.28, 1.574, 9.889], [7.483, 4.508, 6.349], [6.381, 8.649, 9.417], [6.169, 8.339, 0.996], [8.356, 7.629, 2.323], [7.221, 7.056, 7.443], [5.968, 2.307, 8.127], [8.093, 8.261, 5.227], [0.32, 4.715, 5.032], [0.467, 7.158, 3.767], [10.152, 3.472, 8.771], [7.1, 11.105, 8.66], [8.897, 3.737, 1.04], [5.655, 8.574, 3.57], [6.908, 6.021, 3.962], [1.272, 4.834, 7.527], [0.588, 8.732, 9.838], [8.906, 8.371, 10.717], [2.215, 5.249, 3.01], [2.914, 5.136, 5.762], [10.911, 7.205, 1.016], [10.792, 2.077, 11.084], [0.463, 9.973, 3.902], [2.386, 6.728, 0.67], [6.166, 3.017, 0.112], [6.849, 3.404, 3.475], [8.142, 10.344, 3.548], [7.625, 4.866, 9.33], [8.87, 1.631, 7.353], [4.284, 0.322, 7.494], [0.63, 1.312, 8.988], [10.053, 1.316, 2.572], [9.894, 10.936, 9.474], [4.681, 6.376, 2.247], [2.015, 1.941, 1.224], [3.809, 9.157, 10.946], [8.957, 9.066, 8.018], [6.304, 1.857, 5.488], [1.578, 3.813, 10.118], [2.273, 7.81, 6.377], [5.155, 0.369, 0.013], [4.254, 2.507, 2.949], [3.956, 8.743, 8.427], [2.3, 6.35, 9.35], [1.673, 11.02, 10.763], [6.809, 1.186, 2.119], [10.112, 9.771, 1.745], [5.362, 11.042, 4.079], [4.844, 6.5, 10.418], [3.534, 10.519, 2.104], [10.9, 8.397, 6.004], [9.169, 2.994, 4.869], [2.804, 8.103, 3.354], [10.913, 5.89, 9.796], [3.043, 2.655, 6.914], [3.446, 4.253, 0.856], [1.707, 10.278, 7.786], [9.529, 6.094, 7.256], [6.982, 5.587, 0.979], [8.228, 2.04, 10.259], [2.042, 2.815, 4.154], [4.532, 6.377, 7.486], [9.99, 0.315, 5.186], [0.436, 3.873, 2.175], [9.428, 5.25, 3.516], [7.202, 10.662, 6.084], [4.114, 4.027, 9.117]], "Ta": [[6.555, 6.876, 2.27], [1.253, 8.52, 4.76], [0.852, 7.135, 10.646], [1.703, 3.59, 5.827], [8.154, 9.825, 9.705], [2.584, 3.311, 2.348], [7.05, 1.028, 7.117], [3.485, 5.204, 10.392], [9.222, 7.897, 6.659], [3.44, 9.867, 7.05], [9.955, 10.821, 3.352], [4.126, 2.183, 8.326], [5.832, 1.76, 3.622], [7.951, 4.497, 4.483]], "Ti": [[9.744, 1.777, 9.423], [7.479, 4.169, 11.061], [1.518, 1.884, 10.515], [5.521, 7.875, 7.672], [2.752, 6.222, 7.168], [6.915, 9.574, 4.644], [6.736, 1.19, 0.303], [0.07, 5.375, 3.458], [3.522, 10.835, 0.315], [10.291, 2.789, 1.504], [4.149, 9.695, 3.591], [0.659, 10.584, 9.26]]}}, "structure_relaxed_by_dft": {"cubic_cell_side_angstrom": 11.107, "positions_angstrom": {"Ge": [[2.979, 6.609, 2.338], [9.835, 1.842, 5.887], [0.311, 4.477, 8.89], [9.452, 8.19, 1.213], [5.213, 8.169, 10.664], [7.934, 5.363, 7.721]], "O": [[0.287, 2.355, 6.428], [5.227, 8.878, 6.212], [2.95, 9.86, 5.047], [7.788, 10.747, 0.103], [3.243, 1.547, 9.801], [7.45, 4.434, 6.33], [6.375, 8.578, 9.38], [6.107, 8.327, 1.007], [8.316, 7.596, 2.354], [7.251, 6.988, 7.412], [5.956, 2.385, 8.132], [8.113, 8.2, 5.199], [0.296, 4.697, 4.98], [0.466, 7.138, 3.74], [10.031, 3.479, 8.691], [7.027, 11.032, 8.667], [8.789, 3.686, 1.087], [5.636, 8.508, 3.548], [6.844, 5.998, 3.984], [1.258, 4.808, 7.465], [0.546, 8.722, 9.729], [8.87, 8.288, 10.676], [2.199, 5.207, 3.015], [2.913, 5.08, 5.711], [10.882, 7.131, 1.034], [10.693, 2.068, 11.002], [0.513, 9.946, 3.916], [2.373, 6.651, 0.635], [6.07, 2.989, 0.129], [6.784, 3.396, 3.412], [8.096, 10.278, 3.515], [7.575, 4.842, 9.311], [8.757, 1.61, 7.334], [4.454, 0.338, 7.395], [0.599, 1.343, 8.899], [10.029, 1.317, 2.601], [9.823, 10.9, 9.42], [4.651, 6.305, 2.224], [1.98, 1.897, 1.197], [3.718, 9.084, 10.889], [8.934, 9.027, 7.99], [6.247, 1.864, 5.464], [1.527, 3.823, 10.056], [2.343, 7.784, 6.35], [5.115, 0.331, 11.063], [4.193, 2.478, 2.95], [4.016, 8.714, 8.387], [2.27, 6.348, 9.27], [1.62, 10.968, 10.674], [6.764, 1.153, 2.099], [10.114, 9.7, 1.755], [5.346, 10.959, 4.067], [4.824, 6.461, 10.342], [3.5, 10.51, 2.077], [10.898, 8.336, 6.015], [9.103, 2.946, 4.801], [2.798, 8.069, 3.309], [10.8, 5.906, 9.709], [3.015, 2.595, 6.835], [3.409, 4.207, 0.847], [1.8, 10.286, 7.724], [9.539, 6.001, 7.208], [6.937, 5.572, 0.989], [8.142, 2.061, 10.216], [1.944, 2.747, 4.117], [4.551, 6.31, 7.444], [9.91, 0.255, 5.217], [0.428, 3.875, 2.112], [9.35, 5.221, 3.46], [7.168, 10.598, 6.054], [4.024, 4.036, 9.005]], "Ta": [[6.504, 6.866, 2.289], [1.283, 8.476, 4.754], [0.839, 7.13, 10.547], [1.65, 3.553, 5.788], [8.109, 9.751, 9.673], [2.532, 3.275, 2.337], [6.91, 1.007, 7.114], [3.441, 5.19, 10.338], [9.206, 7.827, 6.654], [3.519, 9.832, 6.99], [9.919, 10.749, 3.359], [4.11, 2.206, 8.268], [5.792, 1.751, 3.596], [7.891, 4.464, 4.451]], "Ti": [[9.632, 1.767, 9.334], [7.397, 4.138, 11.029], [1.475, 1.909, 10.443], [5.547, 7.794, 7.627], [2.769, 6.164, 7.113], [6.899, 9.493, 4.632], [6.689, 1.169, 0.286], [0.053, 5.369, 3.402], [3.466, 10.79, 0.286], [10.21, 2.765, 1.503], [4.135, 9.652, 3.538], [0.657, 10.557, 9.151]]}}, "run_times": ["melt and quench on the learned potential PET-MAD-S 1.6 (with VASP's single points, to correct its pressure), 6 runs (100 to 103 atoms): 11,080 to 25,436 s each on 4 vCPUs (AMD EPYC).", "r²SCAN+rVV10 relaxation in VASP, 6 runs (100 to 103 atoms): 853 to 4,012 s each on 16 vCPUs (AMD EPYC).", "r²SCAN response to a field in VASP, 4 runs (100 to 103 atoms): 2,383 to 2,990 s each on 16 vCPUs (AMD EPYC).", "r²SCAN+rVV10 force constants in VASP, 4 runs (100 to 103 atoms): 1,261 to 1,901 s each on 16 vCPUs (AMD EPYC, Intel Xeon).", "r²SCAN+rVV10 elastic constants in VASP, 6 runs (100 to 103 atoms): 1,668 to 4,410 s each on 16 vCPUs (AMD EPYC, Intel Xeon).", "HSE06 levels in VASP, 4 runs (100 to 103 atoms): 227 to 670 s each on 16 vCPUs (AMD EPYC).", "r²SCAN optical spectrum in VASP, 4 runs (100 to 103 atoms): 886 to 990 s each on 16 vCPUs (AMD EPYC)."]}